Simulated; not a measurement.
{"formula": "LaRhAgGa2", "space_group": "P4/nmm", "property": "orbital make-up of the electronic states", "method": {"name": "r²SCAN, with Löwdin's projections of the states", "program": "our DFT code", "known_error": "In our tests on 61 crystals, our DFT code and VASP agreed within 0.05 eV on a centre and 1 point on a share nine times in ten, but another choice of orbitals often changes a share by 10 to 60% of itself, and typically moves a centre by 0.1 eV, or by 0.3 for an early metal's d and 0.7 for a metal's p."}, "notes": ["Our DFT code projects the states on free atoms' orbitals, made orthogonal by Löwdin's method, and our own script averages over energy, so counts and shares are approximate.", "A shell's centre is the mean energy of the middle 80% of its filled states, over all its element's atoms, and its marks are the means around their 10% and 90% points. Its count includes its share of the bonds, so a formally empty shell has one too.", "Energies are from the Fermi level, and states are counted down to −12 eV, or −17 for La 5d, Ga 4s and Ga 4p. A shell may have gaps between its marks, so its centre is a mean and needn't be a level. Weight in a distant band can pull a mark far out, and the centre too.", "Densities of states are of both spins, and are converged to about 5%, except beside narrow peaks and in dips. Those at the Fermi level are averaged over about 0.1 eV, so beside a steep edge they take in its tail.", "The rest of the states lies in shells that aren't named, such as most elements' outer s, or in no orbital, as between the atoms. Most metals' empty p shells aren't projected on, so their neighbours' counts and shares take in part of that weight.", "The d shell of La is wide enough to take in part of the neighbours' states, so its weight in the filled states and at the Fermi level can be too high.", "The f shell of La is empty in the free atom, so its count is mixed in from other states, and its weight in the filled states and at the Fermi level depends much on the projection."], "values": {"filled_shells": {"La 5d": {"electrons_per_atom": 2.0, "centre_eV": -2.52, "lower_mark_eV": -6.7, "upper_mark_eV": -0.3}, "La 4f": {"electrons_per_atom": 0.2, "centre_eV": -1.72, "lower_mark_eV": -4.9, "upper_mark_eV": -0.2}, "Rh 4d": {"electrons_per_atom": 8.3, "centre_eV": -2.62, "lower_mark_eV": -4.3, "upper_mark_eV": -1.4}, "Ag 4d": {"electrons_per_atom": 9.7, "centre_eV": -5.44, "lower_mark_eV": -6.2, "upper_mark_eV": -4.6}, "Ga 4s": {"electrons_per_atom": 1.2, "centre_eV": -6.52, "lower_mark_eV": -8.4, "upper_mark_eV": -2.0}, "Ga 4p": {"electrons_per_atom": 2.2, "centre_eV": -2.69, "lower_mark_eV": -6.1, "upper_mark_eV": -0.4}}, "states_at_the_fermi_level_per_eV_per_atom": 0.51, "mean_states_per_eV_per_atom_in_ranges_from_the_fermi_level": {"−1.5 to 0 eV": 0.5, "−0.3 to 0 eV": 0.46, "0 to 0.3 eV": 0.55, "0 to 1.5 eV": 0.53}, "shares_at_the_fermi_level_percent": {"Ga 4p": 40, "La 5d": 31, "Rh 4d": 11, "Ga 4s": 4, "La 4f": 4, "Ag 4d": 3, "the rest": 7}, "states_at_the_fermi_level_per_eV_per_atom_of_its_element": {"La 5d": 0.8, "La 4f": 0.09, "Rh 4d": 0.29, "Ag 4d": 0.077, "Ga 4s": 0.048, "Ga 4p": 0.51}}, "structure": {"origin_choice": 2, "cell": {"a": 4.362, "c": 10.525}, "sites": [["La", "2c", 0.25, 0.25, 0.234], ["Rh", "2a", 0.75, 0.25, 0], ["Ag", "2c", 0.25, 0.25, 0.6405], ["Ga", "2b", 0.75, 0.25, 0.5], ["Ga", "2c", 0.25, 0.25, 0.8887]], "relaxed_in": "r²SCAN", "starting_structure": "a calculated one from the Open Quantum Materials Database"}, "ground_state": {"method": "r²SCAN", "program": "our DFT code", "energy_above_hull_meV_per_atom": 49, "magnetic_order": "none"}, "notes_on_the_results": {"notes": ["Within 1.5 eV of the Fermi level the density of states, per eV and atom and averaged over about 0.1 eV, is highest (0.68) at +0.70 eV. Within 1.5 eV of the Fermi level it is lowest (0.43) at +1.20 eV."]}, "run_times": {"this_property": ["Our DFT code, r²SCAN single point with density of states (10 atoms, 256 k-points, 1,575-point k-mesh for the density of states): 25 s on 16 vCPUs (Intel Xeon)."]}}